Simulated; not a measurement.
{"formula": "Gd3NCl6", "space_group": "P-1", "property": "band gap", "method": {"name": "HSE06, without phonons or spin–orbit coupling", "program": "dft", "known_error": "In our tests on ten ionic halides to which it gave 4 to 6 eV, HSE06 was 1.1 to 2.6 eV narrower than the measured band gap."}, "notes": ["HSE06 with spin–orbit coupling isn't set up here for magnets.", "Coordinates of k are in the reciprocal axes of the conventional cell.", "The remaining notes are on the crystal's structure and ground state.", "r²SCAN can choose the wrong magnetic order, or give one to a crystal that really has none."], "caution": "The crystal's structure or ground state is in some doubt; see the notes after the results.", "structure": {"cell": {"a": 7.13, "b": 8.183, "c": 9.791, "alpha": 75.6, "beta": 70.98, "gamma": 65.33}, "sites": [["Gd", "2i", 0.2597, 0.0829, 0.1254], ["Gd", "2i", 0.2822, 0.0676, 0.7232], ["Gd", "2i", 0.4108, 0.4114, 0.8152], ["N", "2i", 0.408, 0.1308, 0.8789], ["Cl", "1a", 0, 0, 0], ["Cl", "1c", 0, 0.5, 0], ["Cl", "2i", 0.1653, 0.7618, 0.2886], ["Cl", "2i", 0.1764, 0.7795, 0.7042], ["Cl", "2i", 0.2859, 0.3938, 0.5916], ["Cl", "2i", 0.3017, 0.0818, 0.4096], ["Cl", "2i", 0.4685, 0.3217, 0.1044]], "relaxed_in": "r²SCAN", "starting_structure": "a calculated one from the Materials Project"}, "values": {"band_gap_eV": 4.92, "gap_type": "indirect", "valence_top_at": "zone-boundary point k = (0, 0, 0.5)", "conduction_bottom_at": "zone-boundary point k = (0.5, 0, 0)", "least_direct_gap_eV": 4.98, "least_direct_gap_at": "zone-boundary point k = (0, 0, 0.5)", "band_gap_with_spin_orbit_eV": null}, "ground_state": {"method": "r²SCAN", "program": "dft", "energy_above_hull_meV_per_atom": 0, "band_gap_eV": 3.39, "magnetic_order": "antiferromagnetic", "kind_of_order_is_decided_in_this_method": false}, "notes_on_the_results": {"notes": ["The remaining notes are on the crystal's structure and ground state.", "The magnetic order is undecided, since the lowest states are too close to rank with confidence."]}, "run_times": {"this_property": ["HSE06 single point with band energies (20 atoms, 12 k-points, bands at 7 k-points, spin-polarised): 2.4 min on 16 vCPUs (AMD EPYC)."]}}